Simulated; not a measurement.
{"formula": "MnPt4Al3", "space_group": "R-3m", "property": "magnetocrystalline anisotropy and orbital moments", "method": {"name": "r²SCAN with spin–orbit coupling, in the projected form, by second variation, summed by tetrahedra", "program": "dft", "known_error": "On 20 ferromagnetic metals in our tests, given their measured structures and orders, it had the measured easy direction for 16 and the anisotropy constant within a factor of two for 10, but another order can reverse its sign. r²SCAN has no unique form for spins that can tilt. On 60 random magnets with small cells, in the DFT code but with smearing, older PAW data and coarser k-meshes, the spin–orbit part in its multicollinear form, which we trust less, differed from the projected form's by a median of 21%, and had the other sign for 6. In the projected form, second variation came within 10% of self-consistent runs for 56 of the 58 of those that had both."}, "notes": ["These values belong to the calculated collinear order, which may well not be the real one, and another order would have others.", "With so heavy an element, second variation can be a third off a self-consistent result.", "The anisotropy is for 0 K, and includes the dipolar energy. We haven't tested the orbital moments against measurements.", "An element's sites are numbered as they come in the structure.", "The remaining notes are on the crystal's structure and ground state.", "r²SCAN can give a metal moments that are too large, or that the real one lacks, and can choose the wrong order."], "caution": "The crystal's structure or ground state is in some doubt; see the notes after the results.", "structure": {"cell": {"a": 4.327, "c": 21.642}, "sites": [["Mn", "3a", 0, 0, 0], ["Pt", "6c", 0, 0, 0.1292], ["Pt", "6c", 0, 0, 0.3849], ["Al", "3b", 0, 0, 0.5], ["Al", "6c", 0, 0, 0.2548]], "relaxed_in": "r²SCAN", "starting_structure": "a calculated one from the Alexandria database"}, "values": {"anisotropy_constant_MJ_per_m3": -0.52, "anisotropy_energy_meV_per_magnetic_atom": -0.38, "easy_plane_at_right_angles_to": "c", "direction_is_clear_of_the_k_point_error": true, "field_that_turns_it_out_of_the_plane_T": 2.9, "spin_magnetisation_T": 0.45, "orbital_moments_μB": {"spins along c": {"Mn": 0.013, "Pt1": 0.009, "Pt2": 0.016}, "spins along a": {"Mn": 0.015, "Pt1": 0.012, "Pt2": 0.02}}}, "ground_state": {"method": "r²SCAN", "program": "dft", "energy_above_hull_meV_per_atom": 81, "magnetic_order": "ferromagnetic", "kind_of_order_is_decided_in_this_method": false}, "notes_on_the_results": {"notes": ["Spin–orbit coupling is added to the collinear state by second variation. In r²SCAN the spin moments within atomic spheres are Mn 4.11, Pt1 0.07, Pt2 0.09 μB.", "The spins lie in the plane at right angles to c. Along c they cost 0.377 meV per magnetic atom more, so K = −0.52 MJ/m³, to within about 0.08 from the k-points and how they are summed.", "In meV per magnetic atom, the energy along a less that along c is made of −0.220 from spin–orbit coupling in second variation with smearing, −0.114 from removing the smearing and −0.043 from the dipolar fields between the atoms (without a sample's shape). Half the change in each element's spin–orbit energy is Mn −0.245, Pt +0.152, Al +0.003. That splits what two elements cause together equally between them, and would add up to the first part if second order were exact. Here the shares add up to −0.089, which is far from it, so they are at best a rough guide to which element causes the anisotropy.", "Orbital moments are means over a site's atoms, projected on orthogonalised (Löwdin) atomic orbitals, in second variation, and positive where parallel to the atom's spin.", "As a magnet it has no easy axis, and so no magnetic hardness.", "The dipolar part is summed over the spin density of the run without spin–orbit coupling. It leaves out each atom's field on itself, taking an atom to be all the points that lie nearest to it.", "In its projected form, r²SCAN sees the spin density only along the direction that is being tested, so a tilt of the spins away from that direction has no exchange field.", "By the DFT code's own check, second variation's spin–orbit part may be off even in sign, through terms of higher order in the coupling or too coarse a k-mesh.", "The finest k-mesh has 10,584 points. The directions' energies are summed on it by tetrahedra, which have no smearing but converge more slowly with the k-mesh. The density, the spin and orbital moments and the elements' shares have a Gaussian smearing of 0.1 eV. The PAW data and the cutoff, of 627 eV, are the defaults of the DFT code.", "The remaining notes are on the crystal's structure and ground state.", "The magnetic order is undecided, since the lowest states are too close to rank with confidence.", "A non-collinear magnetic order, of which none was calculated, is likely to be lower."]}, "run_times": {"this_property": ["r²SCAN single point (8 atoms, 392 k-points, spin-polarised): 25 s on 4 vCPUs (Intel Xeon).", "NumPy and SciPy, dipolar sum over the spin density: 5 s on 4 vCPUs (Intel Xeon).", "r²SCAN single point with force-theorem magnetic anisotropy, continued from the converged state, 3 runs (8 atoms, 392 k-points, spin-polarised): from 60 s to 7.0 min (10,584-point k-mesh for the non-self-consistent bands) on 4 vCPUs (Intel Xeon), summing to 12 min.", "Together these used 48 vCPU-minutes."]}}